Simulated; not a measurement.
{"formula": "BaWO4", "space_group": "I4_1/a", "property": "point defect", "of": {"defect": "interstitial H"}, "method": {"name": "DD-RSH-CAM supercell at one k-point, with the atoms held where r²SCAN left them after a search in PBEsol, and corrected for its size", "program": "VASP 6.6.1, with our DFT code for the band gap and the permittivities, and pydefect 0.10.1 for the correction", "known_error": "Hydrogen's levels were 0.13 eV from measured ones on average in eight semiconductors, though in wide gaps it came out deep where a shallow state is also seen."}, "notes": ["Charges from +1 to −1 were calculated, in a supercell of 60 atoms whose images lie 10.9 Å apart. There, at one mean-value k-point, away from Γ, VASP relaxed ten defect structures with PBEsol, and then, with r²SCAN, the best at each charge that the defect held. A relaxation stops, often at its first step in the second functional, once it is predicted to gain under 4 meV more in the first or 8 meV in the second, and that gain is counted. One that runs out of steps may have up to 50 meV left. The size correction (after Kumagai and Oba) uses a static permittivity of 7.6 to 9.2 by axis.", "Only its likeliest places were calculated, so a lower one may have been missed. Only the nearest neighbours are listed, so longer bonds may be left out.", "The remaining notes are on the crystal's structure and ground state.", "In a wide-gap oxide of Ti, V, Nb, Ta, Mo or W, the gap in r²SCAN is typically 0 to 15% below the measured edge of absorption, by our tests."], "caution": "Some of these results are doubtful; see the notes after them.", "values": {"host_band_gap_eV": 8.27, "stable_charges": [1, -1], "further_charges_may_be_stable": true, "transition_levels": [{"charges": "+1/-1", "above_valence_band_eV": 5.61, "below_conduction_band_eV": 2.66}]}, "structure": {"origin_choice": 2, "cell": {"a": 5.643, "c": 12.684}, "sites": [["Ba", "4a", 0, 0.25, 0.125], ["W", "4b", 0, 0.25, 0.625], ["O", "16f", 0.125, 0.0196, 0.7036]], "relaxed_in": "r²SCAN", "starting_structure": "a calculated one from the Materials Project"}, "ground_state": {"method": "r²SCAN", "program": "our DFT code", "energy_above_hull_meV_per_atom": 0, "magnetic_order": "none"}, "notes_on_the_results": {"notes": ["VASP then ran DD-RSH-CAM on three of the defect's structures and on the perfect cell, with the atoms held. Those are the states that were stable in r²SCAN or might become so, and the hybrid hasn't tested any other charge. The valence-band top is the perfect cell's highest level, moved by r²SCAN's step from its k-point to the true top, and the gap of 8.3 eV is DD-RSH-CAM's by our DFT code. These values leave out spin–orbit coupling, which narrows the ground state's gap by 0.05 eV. DD-RSH-CAM's share of exact exchange falls from 100% at short range to 31% at long range, which is the inverse of the crystal's electronic permittivity, and is half way between at 0.4 Å. Where a band edge is made of d levels whose shell isn't full, DD-RSH-CAM's gap can be far too wide: by 1 to 3 eV in the monoxides from MnO to NiO (Liu et al., 2020, J. Phys.: Condens. Matter 32, 015502). In our tests it is 0.7 eV too wide in TiO₂, whose shell is empty, and in LiCoO₂, whose cobalt has no moment, it is 6.5 eV where HSE06 gives 4.2.", "As the Fermi level rises through the gap, the defect's charge goes from +1 to −1. (+1/−1) lies 5.61 eV above the valence-band top and 2.66 eV below the conduction-band bottom. It takes more than one electron at once, but there the charge 0 lies 0.02 eV higher, so near that a negative U isn't shown.", "Counting from the valence-band top, the study from r²SCAN's energies, in HSE06's gap of 6.3 eV, has (+1/−1) at 4.11 eV. That puts (+1/−1) 2.21 eV below HSE06's conduction-band bottom.", "At a charge of +1, it has 1 O at 1.06 Å. At a charge of −1, it has 1 W at 1.76 Å, and one O atom has moved 0.8 Å away from it.", "At a charge of 0, DD-RSH-CAM leaves a force of 1.0 eV/Å, net of any in the perfect cell, on an atom of a localised state that misses being stable by 0.02 eV, so that state might gain up to some tenths of an eV by relaxing."]}, "run_times": {"this_property": ["Our DFT code, r²SCAN DFPT permittivity and Born charges with their ground state (12 atoms, 4×4×4 k-mesh, further k-points of its own for the field's response): 8 s on 16 vCPUs (AMD EPYC).", "Our DFT code, RPA@r²SCAN dielectric matrix at one q-point with its ground state (12 atoms, 4 k-points, 843 empty bands, 150 eV screening cutoff): 18 s on 16 vCPUs (AMD EPYC).", "Our DFT code, DD-RSH-CAM single point (12 atoms, 32 k-points): 24 s on 16 vCPUs (AMD EPYC).", "Our DFT code, DD-RSH-CAM's screened stand-in single point with band energies (12 atoms, 32 k-points, bands at 3 k-points): 42 s on 16 vCPUs (AMD EPYC).", "Our DFT code, r²SCAN single point (12 atoms, 4×4×4 k-mesh): 6 s on 4 vCPUs (AMD EPYC).", "Our DFT code, HSE06 single point with band energies (12 atoms, 32 k-points, bands at 3 k-points): 44 s on 16 vCPUs (AMD EPYC).", "Our DFT code, r²SCAN single point with band energies (12 atoms, 5×5×5 k-mesh, bands at 4 k-points): 7 s on 4 vCPUs (AMD EPYC).", "Our DFT code, r²SCAN DFPT Γ-point phonons, permittivity and Born charges with their ground state (12 atoms, 4×4×4 k-mesh, further k-points of its own for the field's response): 21 s on 16 vCPUs (AMD EPYC).", "pydefect, finite-size charge corrections, 12 runs: 2 to 3 s each on 4 vCPUs (AMD EPYC), summing to 31 s.", "Its runs, timed or not, include those on the perfect crystal, and the semilocal search for the defect's structures."]}}